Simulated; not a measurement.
{"formula": "PuH3", "space_group": "P6_3/mmc", "property": "orbital make-up of the electronic states", "method": {"name": "r²SCAN, with Löwdin's projections of the states", "program": "our DFT code", "known_error": "In our tests on 61 crystals, our DFT code and VASP agreed within 0.05 eV on a centre and 1 point on a share nine times in ten, but another choice of orbitals often changes a share by 10 to 60% of itself, and typically moves a centre by 0.1 eV, or by 0.3 for an early metal's d and 0.7 for a metal's p."}, "notes": ["Our DFT code projects the states on free atoms' orbitals, made orthogonal by Löwdin's method, and our own script averages over energy, so counts and shares are approximate.", "A shell's centre is the mean energy of the middle 80% of its filled states, over all its element's atoms, and its marks are the means around their 10% and 90% points. Its count includes its share of the bonds, so a formally empty shell has one too.", "Energies are from the valence-band top, and states are counted down to −12 eV, or −17 for Pu 6d. A shell may have gaps between its marks, so its centre is a mean and needn't be a level. Weight in a distant band can pull a mark far out, and the centre too.", "In reality the 5f states of Pu are much changed by spin–orbit coupling and by correlation, which are left out, so their figures are only a rough guide.", "The shares of the highest filled and the lowest empty state are means over any states that are degenerate with them. Those within 0.3 eV can differ, since a flatter band nearby can outweigh that state.", "The rest of the states lies in shells that aren't named, such as most elements' outer s, or in no orbital, as between the atoms. Most metals' empty p shells aren't projected on, so their neighbours' counts and shares take in part of that weight.", "The d shell of Pu is wide enough to take in part of the neighbours' states, so its weight in the filled states can be too high.", "The remaining notes are on the crystal's structure and ground state.", "A partly filled 5f shell has several states in r²SCAN, and a calculation can end in one that is up to 0.1 eV per atom above the lowest, with another gap and another ranking of the magnetic orders.", "r²SCAN puts the filled 5f levels of plutonium too high and the empty ones too low, so the real gap may be much wider than r²SCAN's.", "With spin–orbit coupling a gap in r²SCAN is usually too narrow, so it needn't be nearer the real one than the gap without.", "r²SCAN can choose the wrong magnetic order, or give one to a crystal that really has none."], "caution": "The crystal's structure or ground state is in some doubt; see the notes after the results.", "values": {"filled_shells": {"Pu 6d": {"electrons_per_atom": 2.1, "centre_eV": -3.93, "lower_mark_eV": -5.5, "upper_mark_eV": -2.1}, "Pu 5f": {"electrons_per_atom": 5.3, "centre_eV": -0.97, "lower_mark_eV": -2.3, "upper_mark_eV": -0.3}, "H 1s": {"electrons_per_atom": 1.0, "centre_eV": -3.87, "lower_mark_eV": -5.9, "upper_mark_eV": -2.8}}, "shares_within_0.3_eV_of_the_valence_band_top_percent": {"Pu 5f": 94, "Pu 6d": 4, "H 1s": 1}, "shares_within_0.3_eV_of_the_conduction_band_bottom_percent": {"Pu 6d": 58, "Pu 5f": 40, "H 1s": 2}, "shares_of_the_highest_filled_state_percent": {"Pu 5f": 87, "Pu 6d": 8, "H 1s": 4, "the rest": 1}, "shares_of_the_lowest_empty_state_percent": {"Pu 6d": 58, "Pu 5f": 42}}, "structure": {"cell": {"a": 3.752, "c": 6.714}, "sites": [["Pu", "2c", "1/3", "2/3", 0.25], ["H", "2b", 0, 0, 0.25], ["H", "4f", "1/3", "2/3", 0.5922]], "relaxed_in": "r²SCAN", "starting_structure": "a calculated one from the Materials Project"}, "ground_state": {"method": "r²SCAN", "program": "our DFT code", "energy_above_hull_meV_per_atom": 0, "magnetic_order": "antiferromagnetic"}, "notes_on_the_results": {"notes": ["The remaining notes are on the crystal's structure and ground state.", "The ground state's moments on plutonium are the spins alone, without the orbital moments that spin–orbit coupling brings. The real moments on plutonium, and their order, may be quite different, or they may vanish."]}, "run_times": {"this_property": ["Our DFT code, r²SCAN single point with density of states (8 atoms, 405 k-points, 2,601-point k-mesh for the density of states, spin-polarised): 13 s on 16 vCPUs (AMD EPYC)."]}}